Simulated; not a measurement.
{"formula": "Sr3RhO6", "space_group": "R-3", "property": "band gap and magnetic moments under pressure", "method": {"name": "r²SCAN, from cells of slightly less and more volume with the shape and atoms relaxed, at 0 K", "program": "dft", "known_error": "In our tests of r²SCAN on nine mostly stiff crystals without moments, the gap's dE/d ln V was on average 1.0 eV from the measured one and its dE/dP 7 meV per GPa, though a soft crystal's error per GPa can be many times that, and those tests say nothing of a magnet's slopes."}, "notes": ["The remaining notes are on the crystal's structure and ground state.", "r²SCAN can choose the wrong magnetic order, or give one to a crystal that really has none."], "caution": "Some of these results are doubtful; see the notes after them.", "structure": {"cell": {"a": 9.824, "c": 11.347}, "sites": [["Sr", "18f", 0.0419, 0.2702, 0.2023], ["Rh", "3a", 0, 0, 0], ["Rh", "3b", 0, 0, 0.5], ["O", "18f", 0.0252, 0.1766, 0.4055], ["O", "18f", 0.0267, 0.173, 0.9017]], "relaxed_in": "r²SCAN", "starting_structure": "a calculated one from the Alexandria database"}, "values": {"gap_slope_with_pressure_meV_per_GPa": 7.2, "gap_slope_with_log_volume_eV": -0.7, "least_direct_gap_slope_with_log_volume_eV": -0.87, "log_moment_slope_with_log_volume": 0.11, "hydrostatic_bulk_modulus_GPa": 97.2}, "ground_state": {"method": "r²SCAN", "program": "dft", "energy_above_hull_meV_per_atom": 45, "band_gap_eV": 0.7, "magnetic_order": "ferrimagnetic"}, "notes_on_the_results": {"notes": ["With 2% less and more volume (steps of 0.02 in ln V), and the shape and atoms relaxed, in the same magnetic order, the pressure changes by +2.03 and −1.86 GPa, which is a bulk modulus of 97.2 GPa. Each 1% of volume changes a by 0.28% and c by 0.44%.", "The r²SCAN gap changes by +14 meV when squeezed and by −14 meV when stretched, so dE/d ln V is −0.70 eV and dE/dP is 7.2 meV per GPa.", "The least direct gap changes by +18 meV when squeezed and by −17 meV when stretched, so its dE/d ln V is −0.87 eV and its dE/dP is 9.0 meV per GPa.", "The integral of the spin density's size, which is 0.30 μB per atom, changes by −0.22% when squeezed and by +0.21% when stretched, so d ln m/d ln V is 0.11.", "A slope of under 1 eV in the volume is within the method's error, so even its sign is unsure.", "The remaining notes are on the crystal's structure and ground state.", "Without a U, the gap in r²SCAN of a compound with moments on an open d shell can be several times too narrow.", "The ground state leaves out spin–orbit coupling, which is strong on Rh, and can change or remove the moments, and with them the order and any gap."]}, "run_times": {"this_property": ["r²SCAN relaxation in a fixed cell, 5 runs (20 atoms, 128 k-points, spin-polarised): from 14 s (1 step) to 35 s (4 steps) on 16 vCPUs (AMD EPYC), summing to 2.1 min.", "r²SCAN single point with band energies, 3 runs (20 atoms, 128 k-points, bands at 28 k-points, spin-polarised): 12 to 18 s each on 16 vCPUs (AMD EPYC), summing to 45 s.", "Together these used 46 vCPU-minutes."]}}